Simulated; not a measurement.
{"formula": "FeTiO3", "space_group": "P1", "property": "shifts of the vibrations at Γ with pressure", "method": {"name": "harmonic modes at Γ, from force constants by displacements in r²SCAN+U, in cells with 2% less and more volume, with the shape and atoms relaxed, in the same magnetic order", "program": "The DFT code, with our own scripts for the modes and their slopes", "known_error": "We haven't tested a magnet's slopes against measurement, but in 14 insulators without moments, half of 62 measured slopes, all under 10 cm⁻¹ per GPa, were met within 0.4."}, "notes": ["A Grüneisen parameter is −d ln ν/d ln V, and a slope is that times the frequency over the bulk modulus, both at zero pressure and 0 K.", "Polar modes are taken at their transverse frequencies.", "In our tests, two codes' Grüneisen parameters differed by up to 0.15 for lines above 170 cm⁻¹, and mostly by up to 0.4 for those from 90 to 150, and none under 90 was compared.", "The cell's angles change too, so the axes' changes needn't add up to the volume's.", "The remaining notes are on the crystal's structure and ground state.", "The crystal's structure is within 0.1 Å of space group P-1.", "In our tests on oxides, the gap in r²SCAN with a U missed measured ones by 0.5 eV on average, and was about as often too wide as too narrow.", "r²SCAN+U can choose the wrong magnetic order, or give one to a crystal that really has none.", "With a U, an order of the d orbitals can distort a crystal far more than it really does."], "values": {"highest_mode_slope_cm-1_per_GPa": 3.3, "highest_mode_gruneisen_parameter": 0.86, "least_gruneisen_parameter_of_modes_from_50_cm-1": 0.73, "modes": [{"frequency_cm-1": 171, "symmetry": "A", "allowed_in": "Raman and infrared", "gruneisen_parameter": 2.09, "slope_cm-1_per_GPa": 2.0, "kinetic_energy_and_motion": "Fe 82%, Ti 15%"}, {"frequency_cm-1": 193, "symmetry": "A", "allowed_in": "Raman and infrared", "gruneisen_parameter": 2.14, "slope_cm-1_per_GPa": 2.3, "kinetic_energy_and_motion": "Fe 88%"}, {"frequency_cm-1": 198, "symmetry": "A", "allowed_in": "Raman and infrared", "gruneisen_parameter": 1.51, "slope_cm-1_per_GPa": 1.6, "kinetic_energy_and_motion": "Fe 84%"}, {"frequency_cm-1": 211, "symmetry": "A", "allowed_in": "Raman and infrared", "gruneisen_parameter": 2.74, "slope_cm-1_per_GPa": 3.2, "kinetic_energy_and_motion": "Fe 59%, Ti 27%"}, {"frequency_cm-1": 226, "symmetry": "A", "allowed_in": "Raman and infrared", "gruneisen_parameter": 1.9, "slope_cm-1_per_GPa": 2.4, "kinetic_energy_and_motion": "Fe 57%, Ti 31%"}, {"frequency_cm-1": 237, "symmetry": "A", "allowed_in": "Raman and infrared", "gruneisen_parameter": 0.77, "slope_cm-1_per_GPa": 1.0, "kinetic_energy_and_motion": "Ti 77%, Fe 17%"}, {"frequency_cm-1": 252, "symmetry": "A", "allowed_in": "Raman and infrared", "gruneisen_parameter": 1.71, "slope_cm-1_per_GPa": 2.4, "kinetic_energy_and_motion": "Fe 48%, O 47%"}, {"frequency_cm-1": 263, "symmetry": "A", "allowed_in": "Raman and infrared", "gruneisen_parameter": 1.11, "slope_cm-1_per_GPa": 1.6, "kinetic_energy_and_motion": "O 84%"}, {"frequency_cm-1": 279, "symmetry": "A", "allowed_in": "Raman and infrared", "gruneisen_parameter": 0.94, "slope_cm-1_per_GPa": 1.4, "kinetic_energy_and_motion": "O 96%"}, {"frequency_cm-1": 283, "symmetry": "A", "allowed_in": "Raman and infrared", "gruneisen_parameter": 2.16, "slope_cm-1_per_GPa": 3.4, "kinetic_energy_and_motion": "O 74%, Ti 20%; stretches Ti–O"}, {"frequency_cm-1": 298, "symmetry": "A", "allowed_in": "Raman and infrared", "gruneisen_parameter": 1.82, "slope_cm-1_per_GPa": 3.0, "kinetic_energy_and_motion": "O 77%, Ti 18%; stretches Ti–O"}, {"frequency_cm-1": 326, "symmetry": "A", "allowed_in": "Raman and infrared", "gruneisen_parameter": 1.52, "slope_cm-1_per_GPa": 2.7, "kinetic_energy_and_motion": "O 50%, Ti 46%; stretches Ti–O"}, {"frequency_cm-1": 336, "symmetry": "A", "allowed_in": "Raman and infrared", "gruneisen_parameter": 1.45, "slope_cm-1_per_GPa": 2.7, "kinetic_energy_and_motion": "Ti 52%, O 43%; stretches Ti–O"}, {"frequency_cm-1": 368, "symmetry": "A", "allowed_in": "Raman and infrared", "gruneisen_parameter": 0.91, "slope_cm-1_per_GPa": 1.9, "kinetic_energy_and_motion": "O 73%, Ti 21%"}, {"frequency_cm-1": 372, "symmetry": "A", "allowed_in": "Raman and infrared", "gruneisen_parameter": 0.99, "slope_cm-1_per_GPa": 2.0, "kinetic_energy_and_motion": "O 84%"}, {"frequency_cm-1": 396, "symmetry": "A", "allowed_in": "Raman and infrared", "gruneisen_parameter": 1.52, "slope_cm-1_per_GPa": 3.3, "kinetic_energy_and_motion": "O 89%"}, {"frequency_cm-1": 413, "symmetry": "A", "allowed_in": "Raman and infrared", "gruneisen_parameter": 1.35, "slope_cm-1_per_GPa": 3.1, "kinetic_energy_and_motion": "O 94%"}, {"frequency_cm-1": 456, "symmetry": "A", "allowed_in": "Raman and infrared", "gruneisen_parameter": 1.17, "slope_cm-1_per_GPa": 2.9, "kinetic_energy_and_motion": "O 78%, Ti 21%"}, {"frequency_cm-1": 464, "symmetry": "A", "allowed_in": "Raman and infrared", "gruneisen_parameter": 1.23, "slope_cm-1_per_GPa": 3.1, "kinetic_energy_and_motion": "O 85%; stretches Ti–O"}, {"frequency_cm-1": 469, "symmetry": "A", "allowed_in": "Raman and infrared", "gruneisen_parameter": 1.08, "slope_cm-1_per_GPa": 2.8, "kinetic_energy_and_motion": "O 74%, Ti 23%"}, {"frequency_cm-1": 486, "symmetry": "A", "allowed_in": "Raman and infrared", "gruneisen_parameter": 1.46, "slope_cm-1_per_GPa": 3.9, "kinetic_energy_and_motion": "O 67%, Ti 32%; stretches Ti–O"}, {"frequency_cm-1": 515, "symmetry": "A", "allowed_in": "Raman and infrared", "gruneisen_parameter": 1.55, "slope_cm-1_per_GPa": 4.4, "kinetic_energy_and_motion": "O 86%; stretches Ti–O"}, {"frequency_cm-1": 527, "symmetry": "A", "allowed_in": "Raman and infrared", "gruneisen_parameter": 1.46, "slope_cm-1_per_GPa": 4.2, "kinetic_energy_and_motion": "O 86%; stretches Ti–O"}, {"frequency_cm-1": 597, "symmetry": "A", "allowed_in": "Raman and infrared", "gruneisen_parameter": 1.44, "slope_cm-1_per_GPa": 4.7, "kinetic_energy_and_motion": "O 88%; stretches Ti–O"}, {"frequency_cm-1": 602, "symmetry": "A", "allowed_in": "Raman and infrared", "gruneisen_parameter": 1.42, "slope_cm-1_per_GPa": 4.7, "kinetic_energy_and_motion": "O 86%; stretches Ti–O"}, {"frequency_cm-1": 680, "symmetry": "A", "allowed_in": "Raman and infrared", "gruneisen_parameter": 0.73, "slope_cm-1_per_GPa": 2.7, "kinetic_energy_and_motion": "O 95%; stretches Ti–O"}, {"frequency_cm-1": 688, "symmetry": "A", "allowed_in": "Raman and infrared", "gruneisen_parameter": 0.86, "slope_cm-1_per_GPa": 3.3, "kinetic_energy_and_motion": "O 99%; stretches Ti–O"}], "bulk_modulus_GPa": 182, "percent_change_of_axes_for_1_percent_of_volume": {"a": 0.25, "b": 0.25, "c": 0.37}}, "measured": ["Measured on FeTiO3 (ilmenite, R-3): bulk modulus 170 GPa (298 K).", "Measured on FeTiO3 (ilmenite, R-3): bulk modulus 170 GPa (refined with K' = 8).", "Measured on FeTiO3 (ilmenite, R-3): bulk modulus 177 GPa (isothermal, K' fixed at 4, high-pressure X-ray diffraction)."], "structure": {"cell": {"a": 5.078, "b": 5.108, "c": 5.515, "alpha": 63.23, "beta": 89.99, "gamma": 60.24}, "sites": [["Fe", "1a", 0, 0, 0], ["Fe", "1a", 0.2948, 0.4211, 0.8707], ["Ti", "1a", 0.5012, 0.002, 0.497], ["Ti", "1a", 0.791, 0.4189, 0.3739], ["O", "1a", 0.0817, 0.2237, 0.1917], ["O", "1a", 0.2027, 0.1983, 0.6662], ["O", "1a", 0.426, 0.4856, 0.2057], ["O", "1a", 0.585, 0.5438, 0.6675], ["O", "1a", 0.6947, 0.8758, 0.2057], ["O", "1a", 0.8633, 0.9314, 0.6752]], "relaxed_in": "r²SCAN+U (U = 2.5 eV on Fe and 1.4 eV on Ti)", "starting_structure": "a measured one from the Crystallography Open Database"}, "ground_state": {"method": "r²SCAN+U", "program": "dft", "energy_above_hull_meV_per_atom": 0, "magnetic_order": "antiferromagnetic"}, "notes_on_the_results": {"notes": ["A separate calculation of its harmonic spectrum, by frozen waves, found no imaginary mode at its own wavevectors.", "The remaining notes are on the crystal's structure and ground state.", "The crystal's relaxation began in space group R-3 with 10 atoms in the primitive cell, and didn't keep that symmetry."]}, "run_times": {"this_property": ["r²SCAN+U relaxation in a fixed cell, 9 runs (20 atoms, 192 k-points, spin-polarised): from 74 s (2 steps) to 3.5 min (6 steps) on 16 vCPUs (AMD EPYC), summing to 23 min.", "r²SCAN+U finite-difference Γ-point phonons with their ground state, 3 runs (20 atoms, 80 k-points, spin-polarised): 23 to 51 min each on 16 vCPUs (AMD EPYC), summing to 1.7 h.", "Together these used 33 vCPU-hours."]}}